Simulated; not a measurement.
{"defect": "B in place of Si", "passivant": "H", "place": "0.6 Å into the amorphous SiO₂ from interface 1, Si(001) under SiO₂", "stack": "SiO₂ on Si(001) (model 2)", "series": ["H beside B on the Si site of Si in a stack of SiO₂ on Si(001) (model 2), by its depth at interface 1, Si(001) under SiO₂"], "model": "The clean cell has 257 atoms and is 12.2 × 12.2 Å in the plane. It repeats 18 Å of Si and 12 Å of amorphous SiO₂, with no vacuum. In the plane the Si has r²SCAN's lattice constant (a = 5.444 Å). The film is one small, fully bonded network of about 2.2 g/cm³, which stands in for the glass. The channel's atoms with one, two and three bonds to O number 5, 4 and 3 at interface 1, and 3, 4 and 5 at interface 2. The cell is one of 48 networks that were annealed by switching bonds under a model of springs, with six H atoms on chosen sorts of site. The learned potential PET-MAD relaxed the lowest, and r²SCAN chose among eight for a low energy, a clean gap, a small field in the channel and a usual density. The cell was aged until 47 anneals and pushes with PET-MAD proposed nothing that r²SCAN put 0.01 eV lower. r²SCAN then relaxed its atoms and its period. A real interface has many local structures, and this is only one.", "method": "Plane-wave PAW DFT in our DFT code, with waves that fade out about a cutoff of 510 eV and end at 561, the one k-point (¼, ¼, ¼) and 0.01 eV of Gaussian smearing. The meta-GGA r²SCAN and the screened hybrid HSE06 each relaxed all the atoms, at a fixed lattice. The learned potential PET-MAD, which knows no charge, relaxed 44 starts of the bare defect and 78 with the passivant, and proposed their forms. Rough neutral single points, and then the relaxed states' orbitals, suggested which charges could be stable with the Fermi level between about -1.6 and 2.7 eV on HSE06's scale below. No charge past ±4 was tried, nor past ±2 in a cell that differs from the clean one only by an O atom or an added H. r²SCAN relaxed the likeliest forms, and any that were built by rule, with the charge +1, 0 or −1 when bare and +2, +1, 0, −1 or −2 with the passivant. In each charge that the bare defect or the passivated one held, it also relaxed any new form among the lowest two that another learned potential found from those forms and 32 or more distortions. For the bare and the passivated defect that search had two rounds, whose starts and forms are counted together, repeats included. The second had more and other distortions, and handed up to twice as many forms to r²SCAN. HSE06 relaxed the lowest of them, and further starts. Each charge's lowest state was then solved again with a free spin and a search for lower electronic states. A charge counts only if it stays at the defect, and its periodic images are removed by this study's own solution of Komsa and Pasquarello's model for layered dielectrics. The single points are only of the charges that HSE06 holds. So small a cell can't show a shallow level. A layer's band edges are calculated apart, in the same functional on a k-mesh, and lined up by the potential at its inner atoms. They are the bulk material's, and lack a thin layer's confinement, though a monolayer's are those of the lone sheet. A crystal's have r²SCAN's shift from spin–orbit coupling, which nothing else has, and a glass's lie in the tails of its bands. No energy has vibrations or temperature.", "known_errors": "Against 10 measured activation energies of H₂'s reaction with dangling bonds and of the H's loss, with zero-point terms, HSE06 was 0.35 eV off on average (16% of their size). That missed our marks, but beat predicting no change between like cases. The others' mean misses were: HISS 0.36 eV (17%), r²SCAN 0.39 eV (18%). At the Si and Ge of a channel, its barriers counted from H₂ in the gas were on average 0.33 eV too low (21%), and its energies to free an H atom 0.48 eV too high (18%). Some of the measured barriers count from H₂ dissolved in the oxide, which could move that first error by 0.1 eV (6%) either way. Those are all in Si, SiGe, SiC or SiO₂, and no other material's, passivant's or step's energy was checked. r²SCAN's anharmonic X–H stretches were on average 2.6% from 12 measured ones, some of them on free surfaces. That failed our check, as it did no better between like cases than predicting no change. Against 10 measured levels of dangling bonds at Si and SiC under SiO₂, HSE06 was 0.58 eV off on average (28% of the gap). That failed our check, as it did no better between like cases than predicting no change. On Si its +1/0 levels were on average 0.31 eV too low (28%), and its 0/−1 levels 0.13 eV too high (12%). On SiC those of a C adatom over a second-layer C, which may not be the measured centre, were 2.01 eV too high (62%). Against 46 measured levels of main-group defects in bulk crystals, placed in the middle of such stacks' channels, HSE06 gave a value for 43, and was 0.13 eV off on average (7% of the gap). That missed our marks, but beat predicting no change between like cases. Against 24 measured levels of transition metals placed likewise, HSE06 was 0.18 eV off on average (13% of the gap). That passed our check. Against 9 measured levels in insulators, which are less surely assigned, HSE06 gave a value for 7, and was 0.54 eV off on average (8% of the insulator's calculated gap), mostly too low. That missed our marks, but beat predicting no change between like cases. Against 36 measured valence offsets at insulators, HSE06 was 0.73 eV off on average (36% of their size), mostly too low. That missed our marks, but beat predicting no change between like cases. HSE06's isotropic hyperfine couplings were a median of 22% from 9 measured ones. That missed our marks, but beat predicting no change between like cases. This stack's HSE06 barrier for holes from Si into amorphous SiO₂, as a mean over its interfaces, is 0.73 eV (16%) under the median of 4 laboratories' measurements. This stack's HSE06 barrier for electrons from the valence edge of Si into amorphous SiO₂, as a mean over its interfaces, is 0.51 eV (12%) under the median of 2 laboratories' measurements. A 4×4 k-mesh moved r²SCAN's formation energies of seven defects by up to 0.03 eV (about 1%) in a stack on Si that is 12 Å wide, and a Si vacancy's by 0.18 eV (about 5%) in one of 11 Å. The search for forms had one round unless the method says two, and it can miss a lower one, above all in a glass. After one round, a harder search put some charge over 0.1 eV lower in r²SCAN in 18 of 70 random defects, by 0.55 eV on average (19% of those formation energies) and up to 1.3. After two, a third round did so in 8 of 50 others, by 0.47 eV on average (23% of those formation energies) and up to 1.0. A state with fewer than two unpaired electrons had our DFT code's light search for lower electronic states, and its standard one lowered none of 180 such states. In 139 defects, VASP's r²SCAN levels on the same structures differed by 0.02 eV on average (0.8% of the first layer's HSE06 gap). In 73 cases drawn at random, a wider search from another seed found a passivated form over 0.1 eV lower in r²SCAN for 21, by up to 3.44 eV (74% of its binding energy). In 69 cases, VASP's r²SCAN binding energy on the same structures differed by 0.03 eV on average (0.5%).", "notes": ["The lone interstitial: In HSE06's charge +1 it brings the new bonds Si45–H258 and Si54–H258. In HSE06's charge −1 it brings the new bond Si54–H258.", "Bare: The defect may have further levels in its own layer's wider gap, since a charge whose orbital lies in the bands of Si can't be kept on it here.", "With the passivant: The defect may have further levels in its own layer's wider gap, since a charge whose orbital lies in the bands of Si can't be kept on it here.", "With the passivant: At a level outside the gap of Si, one of the two charges would in time give its carrier to those bands. It stays at the defect here, since this thin cell's gap is wider or its own atoms hold it.", "The interstitial H that some binding energies count from isn't at the named place in every charge. In HSE06 its charge −1 lies 8.9 Å into the Si."], "conventions": "Edges, levels and orbitals count from each functional's own valence edge of Si, where that layer comes nearest to the bare defect, though a lone interstitial inside that layer counts from the edge at its own place. A built-in field makes that edge vary with depth, which moves any energy that changes the charge. A binding energy is what it takes to remove the passivant, and a reaction energy is negative where passivation gives energy off. An energy at an edge or at mid-gap has the Fermi level there in Si, and each defect in its lowest held charge. Atoms keep their numbers in the clean stack, added ones follow those, and z runs across the layers. Each near atom is at its periodic image nearest the defect, so a bond may cross the cell's edge. An IAO charge is an atom's charge in our DFT code's intrinsic atomic orbitals.", "band_edges_eV": {"HSE06": {"Si": {"valence": 0.0, "conduction": 1.13}, "amorphous SiO₂": {"valence": -3.76, "conduction": 3.71}}, "HISS": {"Si": {"valence": 0.0, "conduction": 1.41}, "amorphous SiO₂": {"valence": -4.25, "conduction": 4.3}}, "TASK": {"Si": {"valence": 0.0, "conduction": 1.0}, "amorphous SiO₂": {"valence": -3.48, "conduction": 5.01}}, "r²SCAN": {"Si": {"valence": 0.0, "conduction": 0.76}, "amorphous SiO₂": {"valence": -3.16, "conduction": 3.2}}, "G₀W₀ from HSE06, in the bulk crystal, on HSE06's scale, with no like correction to the defect's levels": {"known_error": "G₀W₀'s edges aren't shown to be better than the hybrids'. It has no vertex terms or vibrations, its gap of Si is 1.41 eV, or 26% over the 1.12 measured at room temperature, and a start from r²SCAN made seven crystals' gaps 6 to 15% narrower.", "Si": {"valence": -0.55, "conduction": 0.86}}}, "binding_energy_eV": {"against a free H atom": {"with both in charge +1": {"HSE06": 1.32, "HISS": 1.34, "r²SCAN": 1.33}, "with both in charge 0": {"HSE06": 3.07, "HISS": 3.13, "r²SCAN": 3.1}, "at the valence edge": {"HSE06": 2.8, "HISS": 2.76, "r²SCAN": 3.09}, "at mid-gap": {"HSE06": 3.07, "HISS": 3.13, "r²SCAN": 3.1}, "at the conduction edge": {"HSE06": 2.88, "HISS": 2.97, "r²SCAN": 3.04}}, "against interstitial H, as found at one place 7.0 Å into the Si": {"at the valence edge, where HSE06 gives that the charge +1": {"HSE06": 1.37, "r²SCAN": 1.78}, "at mid-gap, where HSE06 gives that the charge +1": {"HSE06": 2.2, "r²SCAN": 2.17}, "at the conduction edge, where HSE06 gives that the charge −1": {"HSE06": 1.85, "r²SCAN": 2.06}}}, "reaction_energy_at_mid-gap_eV": {"exchanging atoms with H₂ molecules": {"HSE06": -0.8, "HISS": -0.87, "r²SCAN": -0.76}}, "effect on the gap of Si": {"bare, it has a deep level in the gap; with the passivant, it is neutral across the gap": ["HSE06", "HISS", "TASK", "r²SCAN"]}, "lowest_held_charges_as_the_Fermi_level_rises_through_that_gap": {"bare": {"HSE06": ["+1", "0", "−1"], "HISS": ["+1", "0", "−1"], "TASK": ["+1", "0", "−1"], "r²SCAN": ["+1", "0", "−1"]}, "passivated": {"HSE06": ["0"], "HISS": ["0"], "TASK": ["0"], "r²SCAN": ["0"]}}, "charge_transition_levels_eV": {"bare": {"+1/0": {"HSE06": 0.27, "HISS": 0.37, "TASK": 0.02, "r²SCAN": 0.01}, "0/−1": {"HSE06": 0.94, "HISS": 1.25, "TASK": 0.8, "r²SCAN": 0.7}}, "passivated": {"+2/+1, which are never the lowest together in HSE06": {"HSE06": 0.01, "HISS": 0.08, "TASK": -0.25, "r²SCAN": -0.22}, "+2/0": {"HSE06": -0.73, "HISS": -0.67, "TASK": -1.29, "r²SCAN": -0.99}, "+1/0, which are never the lowest together in HSE06": {"HSE06": -1.47, "HISS": -1.42, "TASK": -2.33, "r²SCAN": -1.76}}}, "agreement_of_the_functionals": {"spread_of_the_binding_energy_at_mid-gap": "0.06 eV, or 2% of HSE06's binding energy", "all_give_the_reaction_with_the_elements_one_sign": true}, "bare_at_mid-gap_in_HSE06": [{"charge": "0", "net_spin_moment_mu_B": 1, "atoms": [{"atom": "B258", "bonds_angstrom": {"O179": 1.357, "O221": 1.361, "O255": 1.364}, "bond_angles_degrees": [118.0, 119.8, 122.2], "iao_charge": 0.69}, {"atom": "Si168", "bonds_angstrom": {"Si114": 2.364, "Si127": 2.39, "Si115": 2.401}, "bond_angles_degrees": [101.6, 114.9, 116.6], "iao_charge": -0.1, "iao_charge_in_the_clean_stack": -0.21}], "new_bonds_angstrom": {"O179–B258": 1.36, "O221–B258": 1.36, "O255–B258": 1.36}, "largest_move_of_a_host_atom_angstrom": {"within 5 Å": 0.27, "beyond": 0.19}, "hirshfeld_spins": {"Si168": 0.5}, "hyperfine_couplings_MHz": [{"atom": "Si168", "isotope": "Si-29", "isotropic": -186.7, "principal_values": [-323.7, -118.8, -117.6]}, {"atom": "Si96", "isotope": "Si-29", "isotropic": -38.8, "principal_values": [-49.6, -34.0, -33.0]}, {"atom": "Si105", "isotope": "Si-29", "isotropic": -42.0, "principal_values": [-45.2, -41.4, -39.3]}, {"atom": "Si114", "isotope": "Si-29", "isotropic": 16.3, "principal_values": [15.2, 15.9, 17.7]}], "localised_orbitals": [{"eV": -0.04, "spin": "up", "filling": 1.0, "share_on_the_near_atoms": 0.49, "largest_shares": {"Si168": 0.33, "Si105": 0.06, "Si115": 0.06, "Si96": 0.05}}], "included_correction_for_periodic_images_eV": 0.0}], "passivated_in_HSE06": [{"charge": "+2", "net_spin_moment_mu_B": 0, "atoms": [{"atom": "B258", "bonds_angstrom": {"O179": 1.347, "O221": 1.354, "O255": 1.376}, "bond_angles_degrees": [117.5, 121.1, 121.4], "iao_charge": 0.69}, {"atom": "H259", "bonds_angstrom": {"O209": 1.013}, "iao_charge": 0.41}], "new_bonds_angstrom": {"O179–B258": 1.35, "O209–H259": 1.01, "O221–B258": 1.35, "O255–B258": 1.38}, "largest_move_of_a_host_atom_angstrom": {"within 5 Å": 0.54, "beyond": 0.18}, "localised_orbitals": [{"eV": 0.21, "spin": "both", "filling": 0.0, "share_on_the_near_atoms": 0.32, "largest_shares": {"Si168": 0.27, "Si96": 0.09, "Si115": 0.08, "Si105": 0.07}}], "included_correction_for_periodic_images_eV": 0.27}, {"charge": "+1", "net_spin_moment_mu_B": 1, "atoms": [{"atom": "B258", "bonds_angstrom": {"O179": 1.352, "O221": 1.355, "O255": 1.379}, "bond_angles_degrees": [117.1, 121.0, 121.7], "iao_charge": 0.68}, {"atom": "H259", "bonds_angstrom": {"O209": 1.006}, "iao_charge": 0.41}, {"atom": "Si168", "bonds_angstrom": {"Si114": 2.362, "Si127": 2.387, "Si115": 2.401}, "bond_angles_degrees": [101.4, 115.0, 116.8], "iao_charge": -0.1, "iao_charge_in_the_clean_stack": -0.21}], "new_bonds_angstrom": {"O179–B258": 1.35, "O209–H259": 1.01, "O221–B258": 1.36, "O255–B258": 1.38}, "largest_move_of_a_host_atom_angstrom": {"within 5 Å": 0.34, "beyond": 0.15}, "hirshfeld_spins": {"Si168": 0.5}, "hyperfine_couplings_MHz": [{"atom": "Si168", "isotope": "Si-29", "isotropic": -178.1, "principal_values": [-314.9, -110.2, -109.1]}, {"atom": "Si96", "isotope": "Si-29", "isotropic": -36.3, "principal_values": [-47.2, -31.2, -30.3]}, {"atom": "Si105", "isotope": "Si-29", "isotropic": -38.5, "principal_values": [-41.9, -37.7, -35.9]}, {"atom": "Si114", "isotope": "Si-29", "isotropic": 16.3, "principal_values": [15.0, 16.1, 17.8]}], "localised_orbitals": [{"eV": 0.9, "spin": "down", "filling": 0.0, "share_on_the_near_atoms": 0.38, "largest_shares": {"Si168": 0.31, "Si115": 0.05, "Si127": 0.05}}], "included_correction_for_periodic_images_eV": 0.11}, {"charge": "0", "net_spin_moment_mu_B": 0, "atoms": [{"atom": "B258", "bonds_angstrom": {"O221": 1.363, "O255": 1.365, "O179": 1.366}, "bond_angles_degrees": [117.8, 120.3, 121.8], "iao_charge": 0.7}, {"atom": "H259", "bonds_angstrom": {"Si168": 1.471}, "iao_charge": -0.1}], "new_bonds_angstrom": {"Si168–H259": 1.47, "O179–B258": 1.37, "O221–B258": 1.36, "O255–B258": 1.37}, "largest_move_of_a_host_atom_angstrom": {"within 5 Å": 0.27, "beyond": 0.12}, "included_correction_for_periodic_images_eV": 0.0, "near_atoms_angstrom": {"B258": [0.15, -0.95, 0.42], "H259": [-0.15, 0.95, -0.42], "O179": [0.67, -0.1, 1.36], "O221": [-1.16, -1.32, 0.48], "O255": [1.0, -1.45, -0.52], "Si168": [0.04, 1.41, -1.8], "Si9": [1.13, 1.37, 1.83], "O234": [2.04, 2.17, 0.72], "O243": [-0.19, 2.28, 2.13], "Si131": [-2.61, -1.78, -0.13], "Si155": [1.32, -2.77, -1.43], "Si114": [-1.62, 0.23, -3.01], "Si128": [-3.49, -0.29, -1.7], "O246": [2.05, 1.08, 3.15], "O254": [-1.22, 3.72, 0.12], "Si115": [2.2, 1.47, -2.9], "Si127": [-1.0, 3.54, -1.5], "Si1": [-1.26, 3.44, 1.72], "O209": [1.77, -3.94, -0.41]}}], "hydrogen's_vibrations_in_r²SCAN": {"charge": "0", "stretches_with_only_that_bond's_atoms_moving_per_cm": [{"bond": "Si168–H259", "length_angstrom": 1.473, "with_H": {"harmonic": 2296, "anharmonic_fundamental": 2240}, "with_D": {"harmonic": 1652, "anharmonic_fundamental": 1623}}], "harmonic_modes_of_its_H_with_all_other_atoms_held_per_cm": [622, 683, 2269], "their_zero_point_energy_eV": {"H": 0.222, "D": 0.157}}, "higher_forms_with_the_passivant": {"charge +2": {"r²SCAN": [{"eV_higher": 0.13, "net_spin_moment_mu_B": 0, "new_bonds_angstrom": {"O179–B258": 1.32, "O221–B258": 1.32, "O255–B258": 1.46, "O255–H259": 0.97}}, {"eV_higher": 0.16, "net_spin_moment_mu_B": 0, "new_bonds_angstrom": {"O179–B258": 1.33, "O221–B258": 1.47, "O221–H259": 0.97, "O255–B258": 1.32}}, {"eV_higher": 0.46, "net_spin_moment_mu_B": 0, "new_bonds_angstrom": {"O179–B258": 1.49, "O179–H259": 0.97, "O221–B258": 1.33, "O255–B258": 1.32}}]}, "charge +1": {"r²SCAN": [{"eV_higher": 0.11, "net_spin_moment_mu_B": 1, "new_bonds_angstrom": {"O179–B258": 1.33, "O221–B258": 1.47, "O221–H259": 0.97, "O255–B258": 1.32}}]}, "charge 0": {"r²SCAN": [{"eV_higher": 0.96, "net_spin_moment_mu_B": 0, "new_bonds_angstrom": {"Si9–H259": 1.46, "Si127–O179": 1.63, "Si168–O179": 1.65, "Si168–B258": 2.02, "O221–B258": 1.37, "O255–B258": 1.36}, "broken_bonds_angstrom": {"Si9–O179": 3.36, "Si127–Si168": 3.16}}, {"eV_higher": 1.02, "net_spin_moment_mu_B": 0, "new_bonds_angstrom": {"Si168–B258": 2.04, "O179–B258": 1.36, "O221–H259": 0.96, "O255–B258": 1.35}}, {"eV_higher": 1.25, "net_spin_moment_mu_B": 0, "new_bonds_angstrom": {"Si168–B258": 2.13, "O179–B258": 1.4, "O221–B258": 1.4, "O255–B258": 1.74, "O255–H259": 0.97}}, {"eV_higher": 1.33, "net_spin_moment_mu_B": 0, "new_bonds_angstrom": {"Si168–B258": 2.12, "O179–B258": 1.67, "O179–H259": 0.97, "O221–B258": 1.41, "O255–B258": 1.41}}, {"eV_higher": 1.82, "net_spin_moment_mu_B": 0, "new_bonds_angstrom": {"Si168–O255": 1.69, "O179–B258": 1.37, "O221–B258": 1.37, "B258–H259": 1.2}, "broken_bonds_angstrom": {"Si127–Si168": 2.94}}, {"eV_higher": 1.96, "net_spin_moment_mu_B": 0, "new_bonds_angstrom": {"Si168–B258": 2.21, "O179–B258": 1.43, "O209–H259": 1.0, "O221–B258": 1.44, "O255–B258": 1.47}}, {"eV_higher": 2.07, "net_spin_moment_mu_B": 0, "new_bonds_angstrom": {"Si168–B258": 2.3, "O179–B258": 1.45, "O221–B258": 1.42, "O234–H259": 0.99, "O255–B258": 1.43}}]}}, "charges_tried_and_not_held_with_the_passivant": {"r²SCAN": {"−2": "an electron lay in the stack's own empty states, wholly or in part"}}, "run_times": ["r²SCAN relaxation in our DFT code, 29 runs (257 to 258 atoms): 65 to 490 s each on 16 vCPUs (AMD EPYC).", "search of the defect's forms with the learned potential PET-MAD, 6 runs (257 to 258 atoms): 248 to 675 s each on 16 vCPUs (AMD EPYC, Intel Xeon).", "r²SCAN single point with a search for lower states in our DFT code, 4 runs (257 to 258 atoms): 109 to 141 s each on 16 vCPUs (AMD EPYC).", "r²SCAN rough single points on the proposed forms in our DFT code, 12 runs (257 to 258 atoms): 32 to 177 s each on 16 vCPUs (AMD EPYC, AMD EPYC 9755, Intel Xeon 6975P-C, Intel Xeon Platinum 8375C).", "r²SCAN relaxation in our DFT code, 56 runs (257 to 258 atoms): 11 to 30 s each on one H100.", "relaxations with a learned potential, and not DFT, 17 runs (257 to 258 atoms): 7 to 18 s each on one shared H100.", "r²SCAN single point with a search for lower states in our DFT code, 7 runs (257 to 258 atoms): 12 to 15 s each on one H100.", "HSE06 relaxation in our DFT code, 4 runs (257 to 258 atoms): 16 to 23 s each on one H200.", "HSE06 single point with a search for lower states in our DFT code, 4 runs (257 to 258 atoms): 32 to 42 s each on one H200.", "HSE06 relaxation in our DFT code, 8 runs (257 to 258 atoms): 15 to 26 s each on one H100.", "HSE06 single point with a search for lower states in our DFT code, 6 runs (257 to 258 atoms): 34 to 38 s each on one H100.", "HISS single point with a search for lower states in our DFT code, 6 runs (257 to 258 atoms): 49 to 53 s each on one H100.", "HISS single point with a search for lower states in our DFT code (257 atoms): 46 s on one H200.", "TASK single point with a search for lower states in our DFT code, 6 runs (257 to 258 atoms): 11 to 14 s each on one H100.", "TASK single point with a search for lower states in our DFT code (257 atoms): 122 s on 16 vCPUs (AMD EPYC).", "r²SCAN displacements of hydrogen in our DFT code (258 atoms): 596 s on 16 vCPUs (Intel Xeon 6975P-C)."]}